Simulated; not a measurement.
{"formula": "ScInO3", "space_group": "Pnma", "property": "Seebeck coefficient against doping and temperature", "of": {"carriers": "electrons"}, "method": {"name": "Boltzmann equation at a constant relaxation time, on HSE06's bands with spin–orbit coupling, as our own script fitted them to its levels and r²SCAN's", "program": "The DFT code and BoltzTraP2 26.3.1", "known_error": "In our only tests with gaps over 1 eV in r²SCAN, on three oxides and TiCoSb, whose gaps reach 2.2 eV, it fell short of all 14 measured coefficients, typically by a third. Our checks add no k-points between the lines that a note describes, so a value can occasionally be off by several times what they show, above all where many bands cross near an edge, as in a supercell."}, "notes": ["Each mass is that of one parabolic band with as many electrons and the same conductivity or Seebeck coefficient.", "The values without an axis are for grains of all orientations side by side.", "While one sign of carrier conducts, the coefficient depends on how the relaxation time changes with energy, and not on its length. The second set of values has scattering in proportion to the density of states, which in doped crystals missed measurements by more, nearly always falling short, and sometimes had the wrong sign.", "The highest power factor is sought among the dopings of 10¹⁷ to 10²¹ per cm³ that give the coefficient the carriers' own sign, and leave the Fermi level within 0.5 eV of the gap.", "Doping only moves the Fermi level in the static crystal's bands, which is crude at 10²¹ per cm³. Phonon drag and polarons are left out, and whether the crystal can be so doped or so heated isn't calculated.", "The remaining notes are on the crystal's structure and ground state.", "The gap in r²SCAN is typically 20 to 30% too narrow, by our tests."], "caution": "Some of these results are doubtful; see the notes after them.", "values": {"net_doping_per_cm3": [1e+18, 1e+19, 1e+20, 1e+21], "seebeck_coefficient_microvolt_per_K": {"300 K": [-380, -192, -58, null], "600 K": [-471, -276, -108, null], "900 K": [-524, -328, -148, null]}, "seebeck_coefficient_with_scattering_by_density_of_states_microvolt_per_K": {"300 K": [-336, -152, -36, null], "600 K": [-423, -230, -72, null], "900 K": [-474, -278, -104, null]}, "seebeck_coefficient_by_axis_microvolt_per_K": {"a": {"300 K": [-381, -192, -58, null], "600 K": [-471, -276, -109, null], "900 K": [-525, -329, -149, null]}, "b": {"300 K": [-380, -191, -57, null], "600 K": [-470, -275, -107, null], "900 K": [-523, -326, -146, null]}, "c": {"300 K": [-381, -192, -58, null], "600 K": [-471, -276, -109, null], "900 K": [-525, -328, -148, null]}}, "conductivity_over_relaxation_time_1e18_per_ohm_m_s": {"300 K": [0.067, 0.66, 6.3, null], "600 K": [0.065, 0.64, 6.1, null], "900 K": [0.062, 0.62, 6.0, null]}, "conductivity_over_relaxation_time_by_axis_1e18_per_ohm_m_s": {"a": {"300 K": [0.067, 0.67, 6.3, null], "600 K": [0.065, 0.65, 6.2, null], "900 K": [0.063, 0.63, 6.1, null]}, "b": {"300 K": [0.063, 0.62, 5.8, null], "600 K": [0.06, 0.6, 5.7, null], "900 K": [0.058, 0.58, 5.5, null]}, "c": {"300 K": [0.07, 0.7, 6.6, null], "600 K": [0.068, 0.68, 6.5, null], "900 K": [0.066, 0.66, 6.3, null]}}, "fermi_level_above_the_conduction_band_bottom_eV": {"300 K": [-0.05, 0.02, 0.18, null], "600 K": [-0.15, -0.03, 0.17, null], "900 K": [-0.28, -0.09, 0.14, null]}, "conductivity_mass_in_electron_masses": {"300 K": [0.42, 0.43, 0.45, null], "600 K": [0.44, 0.44, 0.46, null], "900 K": [0.45, 0.45, 0.47, null]}, "seebeck_mass_in_electron_masses": {"300 K": [0.41, 0.42, 0.42, null], "600 K": [0.42, 0.42, 0.43, null], "900 K": [0.42, 0.42, 0.43, null]}, "highest_power_factor_over_relaxation_time_1e10_W_per_m_K2_s": {"300 K": 2.7, "600 K": 7.4, "900 K": 13}, "doping_at_that_power_factor_per_cm3": {"300 K": 2e+19, "600 K": 7e+19, "900 K": 1e+20}, "seebeck_coefficient_at_that_power_factor_microvolt_per_K": {"300 K": -132, "600 K": -134, "900 K": -138}, "gap_of_these_bands_eV": 4.44}, "structure": {"cell": {"a": 5.539, "b": 8.197, "c": 5.263}, "sites": [["Sc", "4c", 0.0527, 0.25, 0.4791], ["In", "4a", 0, 0, 0], ["O", "4c", 0.4036, 0.25, 0.6642], ["O", "8d", 0.1839, 0.5872, 0.6797]], "relaxed_in": "r²SCAN", "starting_structure": "a guess, made by putting other elements into a known structure and scaling its cell"}, "ground_state": {"method": "r²SCAN", "program": "dft", "energy_above_hull_meV_per_atom": 141, "magnetic_order": "none"}, "notes_on_the_results": {"notes": ["The bands are r²SCAN's, corrected by a fit to HSE06's own levels at 38 k-points. Near the edges the fit misses a point that is left out of it by about 5 meV, on average.", "The bands have a gap of 4.44 eV, against a gap of 3.57 eV in r²SCAN with spin–orbit coupling.", "Within 0.3 eV of their bottom, the conduction bands have minima at Γ (one valley).", "The sums count the calculated bands' states within 1.2 eV of the band edges, with BoltzTraP2's limit on the Fermi function's argument (fd._FD_XMAX) set to 60. For the second set, our script finds the mean squared velocity at each energy in bins of 0.005 meV, on up to eight randomly shifted k-meshes.", "BoltzTraP2 interpolated the bands from 288 k-points that symmetry leaves distinct, and misses further points near the edges by about 1 meV. The crystal's lattice planes lie up to 8.2 Å apart, so each k-point near a band edge was put on a line of 12 across the zone, at right angles to those planes. As a check, the sums were repeated with lines of half as many, and with a Fourier series that is smoother from one line to the next, each time with other random shifts. That changes the given tables of Seebeck coefficients and conductivities by 5% or less, with a coefficient's size taken as at least 86 μV/K and at most 500.", "A null Seebeck coefficient at one doping is where the Fermi level would lie over 0.5 eV beyond the gap, which wasn't calculated.", "The remaining notes are on the crystal's structure and ground state.", "Another structure of this formula, one from OQMD in space group R-3, lies 103 meV per atom below the crystal."]}, "run_times": {"this_property": ["r²SCAN+SOC single point with band energies, 5 runs (20 atoms, 36 k-points): from 10 s (bands at 6 k-points) to 28 s (bands at 59 k-points) on 16 vCPUs (AMD EPYC), summing to 83 s.", "Gaussian-process model of a hybrid's correction to the bands, 3 runs: 1 to 2 s each on 4 vCPUs (AMD EPYC), summing to 4 s.", "HSE06+SOC single point with band energies, 3 runs (20 atoms, 18 k-points, light settings): from 80 s to 88 s (both of those: bands at 9 k-points) on 16 vCPUs (AMD EPYC), summing to 4.2 min.", "r²SCAN+SOC single point with band energies, 3 runs (20 atoms, 36 k-points): from 58 s (bands at 63 k-points) to 87 s (bands at 62 k-points) on 16 vCPUs (Intel Xeon), summing to 3.8 min.", "BoltzTraP2, band interpolation and Boltzmann transport, 3 runs (20 atoms, 14 bands): from 28 s to 28 s (both of those: 288 irreducible k-points) on 4 vCPUs (AMD EPYC), summing to 84 s.", "BoltzTraP2, band interpolation and search for valleys (20 atoms, 14 bands, 106 irreducible k-points): 4 s on 4 vCPUs (AMD EPYC).", "Together these used 2.6 vCPU-hours."]}}